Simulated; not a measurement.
{"formula": "Y4Ru3", "space_group": "I-43m", "property": "electric field gradients and quadrupole couplings", "method": {"name": "r²SCAN", "program": "dft", "known_error": "In our tests on 74 crystals, 83 quadrupole couplings of various elements lay typically 10% from the measured ones, and within 25% four times in five, though small ones can be far off."}, "notes": ["The gradients are for atoms at rest. Vzz is the tensor's principal value of largest size. A coupling is the size of eQVzz/h, for the isotope's tabulated quadrupole moment Q (Stone, IAEA, INDC(NDS)-0833, 2021)."], "caution": "Some of these results are doubtful; see the notes after them.", "structure": {"cell": {"a": 6.73}, "sites": [["Y", "8c", 0.2082, 0.2082, 0.2082], ["Ru", "6b", 0, 0.5, 0.5]], "relaxed_in": "r²SCAN", "starting_structure": "a guess, made by putting other elements into another crystal's structure, and relaxing or resizing it with learned potentials"}, "values": {"sites": {"Y": {"Vzz_1e21_V_per_m2": 5.9, "asymmetry": 0.0}, "Ru": {"Vzz_1e21_V_per_m2": 8.93, "asymmetry": 0.0, "Vzz_axis": "along ⟨100⟩", "isotope": "101Ru", "quadrupole_coupling_size_MHz": 99.3, "highest_NQR_line_MHz": 29.8}}}, "ground_state": {"method": "r²SCAN", "program": "dft", "energy_above_hull_meV_per_atom": 1, "magnetic_order": "none"}, "notes_on_the_results": {"notes": ["Among the atoms of Ru, Vzz lies along 3 different directions.", "By Löwdin's projections, Ru's d orbitals hold 7.61 electrons, and dxy + dx²−y² − (dxz + dyz)/2 − dz² is −0.15, with z along the axis of Vzz. These counts move charge from anions to cations, so they compare only between sites with like neighbours, and to about 0.03 electron. A positive imbalance makes Vzz more positive, but uneven p orbitals, which aren't counted, often outweigh it.", "At Y, a coarser mesh of k-points may change the gradient by up to a quarter, or by 0.04 × 10²¹ V/m² where it is small.", "The remaining notes are on the crystal's structure and ground state.", "Learned potentials relaxed some other structures of this formula and put them higher, and DFT didn't calculate them, so one may still be lower."]}, "run_times": {"this_property": ["r²SCAN single point with electric field gradients, 2 runs (7 atoms): 17 s (11×11×11 k-mesh) and 26 s (14×14×14 k-mesh) on 4 vCPUs (AMD EPYC).", "r²SCAN single point (7 atoms, 9×9×9 k-mesh): 13 s on 4 vCPUs (AMD EPYC).", "Together these used 3.7 vCPU-minutes."]}}